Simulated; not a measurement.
{"material": "amorphous Hf₀.₉Ca₀.₁O₁.₁₆N₀.₅ on 4H-SiC", "family": "amorphous insulators on GaN and silicon carbide", "design": {"channel": "4H-SiC", "host": "Hf", "guest": "Ca", "share": 0.1, "nitrogen": 0.3}, "what": "one periodic stack of partly crystallised Hf₀.₉Ca₀.₁O₁.₁₆N₀.₅ and 4H-SiC(0001), with two interfaces", "formula": "Ca4Hf34C120H24N22O51Si120", "method": "Quenched from the melt with the learned potential PET-MAD, and partly relaxed in r²SCAN with the channel's inner planes held. The barriers use this stack's line-up, HSE06 edges for the channel, and dielectric-dependent PBE0 edges for the vibrating glass. The channel is two mirrored halves, whose backs are capped with hydrogen and face each other across a gap.", "check_against_measurements": {"summary": "Barriers for holes were compared with 18 photoemission values from three groups, mostly of simple oxides on GaN. A change of insulator within one group's values was 0.63 eV off, against 1.03 eV for predicting no change, but among the metal oxides alone it was hardly better than predicting no change. Barriers for electrons failed the same check (1.6 eV off, no better than no change), and oxynitrides, the interface's own dipole and the other properties are unchecked.", "properties": {"barrier for holes": {"bar": "missed, with an error in a change of 0.63 eV, where 0.5 was allowed and predicting no change gives 1.03", "least_change_taken_as_resolved": "0.65 eV"}}, "failed": {"barrier for electrons": "an error in a change of 1.63 eV, against a bar of 0.50 and 1.60 for predicting no change"}}, "known_limit": "Against 12 measured cases on GaN and SiC, ten of this method's conduction edges were within about 0.8 eV, as often high as low. MgO's was about 3 eV too low, and that of an oxide of Al and Ti 1.5 eV too high. So a change in the barrier for electrons between insulators was no better than predicting none.", "caveats": ["By our own rule, a cell is partly crystallised if its cations' strongest Bragg peak is over half a perfect crystal's. Glassy ones have 0.15 to 0.4 of it, and some lie between.", "The hybrid's gaps of these glasses can miss those of real films by about 2 eV either way. Silica's is 9.9 eV against a measured 8.9 (Afanas'ev and Stesmans, 2000), and MgO's barriers on GaN are 2.3 eV for holes and 0.1 for electrons, against a measured 1.2 and 2.8 (Supardan and colleagues, 2019)."], "against_photoemission": "This very pair wasn't compared. In the check's HfO₂ on 4H-SiC, the insulator's conduction edge over the channel's valence edge is 0.23 eV above one group's measured value, and the barrier for holes is 0.57 eV above one group's measured value. Nitrogen moves the valence edge, and this design may miss by another amount.", "quench_ps": 13.8, "partly_crystallised": true, "strongest_bragg_peak_of_the_cations": 0.654, "barriers_ev": {"electrons": -0.033, "holes": 1.134}, "r2scan_gap_at_one_k_point_ev": 1.806, "largest_force_left_ev_angstrom": 0.118, "structure_from_learned_potential": {"lattice_angstrom": [[9.228, 5.328, 0.0], [-9.228, 5.328, 0.0], [0.0, 0.0, 43.9]], "sites_fractional": [["Si", 0.0002, 0.5031, 0.6249], ["Si", 0.163, 0.8351, 0.6241], ["Si", 0.9951, 0.0006, 0.6248], ["Si", 0.1705, 0.3349, 0.625], ["Si", 0.3338, 0.6675, 0.6227], ["Si", 0.3322, 0.1686, 0.6233], ["Si", 0.5028, 0.5, 0.6237], ["Si", 0.6653, 0.8367, 0.6246], ["Si", 0.4875, 0.9923, 0.6252], ["Si", 0.6647, 0.3318, 0.6257], ["Si", 0.8323, 0.6694, 0.6257], ["Si", 0.8353, 0.1697, 0.6244], ["C", 0.1664, 0.6686, 0.6099], ["C", 0.3293, 0.0009, 0.6096], ["C", 0.1648, 0.1667, 0.61], ["C", 0.3354, 0.5009, 0.6099], ["C", 0.4988, 0.8339, 0.6096], ["C", 0.5009, 0.3332, 0.6098], ["C", 0.6672, 0.6695, 0.6107], ["C", 0.831, 0.0021, 0.6098], ["C", 0.6624, 0.1632, 0.612], ["C", 0.831, 0.5006, 0.6112], ["C", 0.9967, 0.8337, 0.6103], ["C", 0.0022, 0.3362, 0.6104], ["Si", 0.1664, 0.6669, 0.5669], ["Si", 0.3326, 0.0001, 0.5668], ["Si", 0.1661, 0.1665, 0.567], ["Si", 0.3335, 0.4999, 0.5668], ["Si", 0.5001, 0.8337, 0.5668], ["Si", 0.5004, 0.3333, 0.5668], ["Si", 0.6671, 0.6673, 0.5672], ["Si", 0.8329, 0.0005, 0.567], ["Si", 0.6657, 0.1659, 0.5677], ["Si", 0.8327, 0.5001, 0.5676], ["Si", 0.9992, 0.8331, 0.5672], ["Si", 0.0005, 0.3338, 0.5672], ["C", 0.1667, 0.5, 0.5527], ["C", 0.3333, 0.8333, 0.5527], ["C", 0.1667, 1.0, 0.5527], ["C", 0.3333, 0.3333, 0.5527], ["C", 0.5, 0.6667, 0.5527], ["C", 0.5, 0.1667, 0.5527], ["C", 0.6667, 0.5, 0.5527], ["C", 0.8333, 0.8333, 0.5527], ["C", 0.6667, 1.0, 0.5527], ["C", 0.8333, 0.3333, 0.5527], ["C", 0.0, 0.6667, 0.5527], ["C", 0.0, 0.1667, 0.5527], ["Si", 0.1667, 0.5, 0.5095], ["Si", 0.3333, 0.8333, 0.5095], ["Si", 0.1667, 1.0, 0.5095], ["Si", 0.3333, 0.3333, 0.5095], ["Si", 0.5, 0.6667, 0.5095], ["Si", 0.5, 0.1667, 0.5095], ["Si", 0.6667, 0.5, 0.5095], ["Si", 0.8333, 0.8333, 0.5095], ["Si", 0.6667, 1.0, 0.5095], ["Si", 0.8333, 0.3333, 0.5095], ["Si", 0.0, 0.6667, 0.5095], ["Si", 0.0, 0.1667, 0.5095], ["C", 0.1667, 0.6667, 0.4952], ["C", 0.3333, 0.0, 0.4952], ["C", 0.1667, 0.1667, 0.4952], ["C", 0.3333, 0.5, 0.4952], ["C", 0.5, 0.8333, 0.4952], ["C", 0.5, 0.3333, 0.4952], ["C", 0.6667, 0.6667, 0.4952], ["C", 0.8333, 0.0, 0.4952], ["C", 0.6667, 0.1667, 0.4952], ["C", 0.8333, 0.5, 0.4952], ["C", 0.0, 0.8333, 0.4952], ["C", 0.0, 0.3333, 0.4952], ["Si", 0.1667, 0.6667, 0.4522], ["Si", 0.3333, 0.0, 0.4522], ["Si", 0.1667, 0.1667, 0.4522], ["Si", 0.3333, 0.5, 0.4522], ["Si", 0.5, 0.8333, 0.4522], ["Si", 0.5, 0.3333, 0.4522], ["Si", 0.6667, 0.6667, 0.4522], ["Si", 0.8333, 0.0, 0.4522], ["Si", 0.6667, 0.1667, 0.4522], ["Si", 0.8333, 0.5, 0.4522], ["Si", 0.0, 0.8333, 0.4522], ["Si", 0.0, 0.3333, 0.4522], ["C", 1.0, 0.5, 0.438], ["C", 0.1667, 0.8333, 0.438], ["C", 0.0, 0.0, 0.438], ["C", 0.1667, 0.3333, 0.438], ["C", 0.3333, 0.6667, 0.438], ["C", 0.3333, 0.1667, 0.438], ["C", 0.5, 0.5, 0.438], ["C", 0.6667, 0.8333, 0.438], ["C", 0.5, 1.0, 0.438], ["C", 0.6667, 0.3333, 0.438], ["C", 0.8333, 0.6667, 0.438], ["C", 0.8333, 0.1667, 0.438], ["Si", 1.0, 0.5, 0.3948], ["Si", 0.1667, 0.8333, 0.3948], ["Si", 0.0, 0.0, 0.3948], ["Si", 0.1667, 0.3333, 0.3948], ["Si", 0.3333, 0.6667, 0.3948], ["Si", 0.3333, 0.1667, 0.3948], ["Si", 0.5, 0.5, 0.3948], ["Si", 0.6667, 0.8333, 0.3948], ["Si", 0.5, 1.0, 0.3948], ["Si", 0.6667, 0.3333, 0.3948], ["Si", 0.8333, 0.6667, 0.3948], ["Si", 0.8333, 0.1667, 0.3948], ["C", 0.1667, 0.6667, 0.3805], ["C", 0.3333, 0.0, 0.3805], ["C", 0.1667, 0.1667, 0.3805], ["C", 0.3333, 0.5, 0.3805], ["C", 0.5, 0.8333, 0.3805], ["C", 0.5, 0.3333, 0.3805], ["C", 0.6667, 0.6667, 0.3805], ["C", 0.8333, 0.0, 0.3805], ["C", 0.6667, 0.1667, 0.3805], ["C", 0.8333, 0.5, 0.3805], ["C", 0.0, 0.8333, 0.3805], ["C", 0.0, 0.3333, 0.3805], ["H", 0.1667, 0.6667, 0.3561], ["H", 0.3333, 0.0, 0.3561], ["H", 0.1667, 0.1667, 0.3561], ["H", 0.3333, 0.5, 0.3561], ["H", 0.5, 0.8333, 0.3561], ["H", 0.5, 0.3333, 0.3561], ["H", 0.6667, 0.6667, 0.3561], ["H", 0.8333, 0.0, 0.3561], ["H", 0.6667, 0.1667, 0.3561], ["H", 0.8333, 0.5, 0.3561], ["H", 0.0, 0.8333, 0.3561], ["H", 0.0, 0.3333, 0.3561], ["Si", 0.0002, 0.5009, 0.0045], ["Si", 0.1607, 0.8301, 0.9983], ["Si", 0.9934, 0.0022, 0.9999], ["Si", 0.1687, 0.338, 0.9974], ["Si", 0.3346, 0.6692, 0.9999], ["Si", 0.3312, 0.1695, 0.9986], ["Si", 0.501, 0.5068, 0.998], ["Si", 0.6654, 0.8365, 0.0001], ["Si", 0.4924, 0.9988, 0.0004], ["Si", 0.661, 0.3301, 0.9987], ["Si", 0.832, 0.6705, 0.0005], ["Si", 0.8227, 0.1614, 0.9978], ["C", 0.1659, 0.6669, 0.015], ["C", 0.3275, 0.0005, 0.0138], ["C", 0.1656, 0.1704, 0.0132], ["C", 0.3332, 0.5015, 0.014], ["C", 0.4988, 0.836, 0.0147], ["C", 0.4993, 0.3367, 0.0131], ["C", 0.6656, 0.6689, 0.0146], ["C", 0.8284, 0.0026, 0.0149], ["C", 0.6613, 0.1666, 0.014], ["C", 0.8298, 0.499, 0.0132], ["C", 0.9975, 0.8344, 0.0144], ["C", 0.996, 0.3298, 0.0122], ["Si", 0.167, 0.6671, 0.0578], ["Si", 0.3319, 0.0003, 0.0568], ["Si", 0.1671, 0.1677, 0.0565], ["Si", 0.3337, 0.4999, 0.0568], ["Si", 0.5001, 0.8339, 0.0573], ["Si", 0.4996, 0.3337, 0.0566], ["Si", 0.6663, 0.6673, 0.0572], ["Si", 0.8322, 0.0005, 0.0573], ["Si", 0.6654, 0.1663, 0.057], ["Si", 0.8324, 0.4997, 0.0575], ["Si", 0.9998, 0.834, 0.0571], ["Si", 0.9996, 0.3319, 0.0569], ["C", 0.1667, 0.5, 0.0716], ["C", 0.3333, 0.8333, 0.0716], ["C", 0.1667, 1.0, 0.0716], ["C", 0.3333, 0.3333, 0.0716], ["C", 0.5, 0.6667, 0.0716], ["C", 0.5, 0.1667, 0.0716], ["C", 0.6667, 0.5, 0.0716], ["C", 0.8333, 0.8333, 0.0716], ["C", 0.6667, 1.0, 0.0716], ["C", 0.8333, 0.3333, 0.0716], ["C", 0.0, 0.6667, 0.0716], ["C", 0.0, 0.1667, 0.0716], ["Si", 0.1667, 0.5, 0.1147], ["Si", 0.3333, 0.8333, 0.1147], ["Si", 0.1667, 1.0, 0.1147], ["Si", 0.3333, 0.3333, 0.1147], ["Si", 0.5, 0.6667, 0.1147], ["Si", 0.5, 0.1667, 0.1147], ["Si", 0.6667, 0.5, 0.1147], ["Si", 0.8333, 0.8333, 0.1147], ["Si", 0.6667, 1.0, 0.1147], ["Si", 0.8333, 0.3333, 0.1147], ["Si", 0.0, 0.6667, 0.1147], ["Si", 0.0, 0.1667, 0.1147], ["C", 0.1667, 0.6667, 0.1291], ["C", 0.3333, 0.0, 0.1291], ["C", 0.1667, 0.1667, 0.1291], ["C", 0.3333, 0.5, 0.1291], ["C", 0.5, 0.8333, 0.1291], ["C", 0.5, 0.3333, 0.1291], ["C", 0.6667, 0.6667, 0.1291], ["C", 0.8333, 0.0, 0.1291], ["C", 0.6667, 0.1667, 0.1291], ["C", 0.8333, 0.5, 0.1291], ["C", 0.0, 0.8333, 0.1291], ["C", 0.0, 0.3333, 0.1291], ["Si", 0.1667, 0.6667, 0.1721], ["Si", 0.3333, 0.0, 0.1721], ["Si", 0.1667, 0.1667, 0.1721], ["Si", 0.3333, 0.5, 0.1721], ["Si", 0.5, 0.8333, 0.1721], ["Si", 0.5, 0.3333, 0.1721], ["Si", 0.6667, 0.6667, 0.1721], ["Si", 0.8333, 0.0, 0.1721], ["Si", 0.6667, 0.1667, 0.1721], ["Si", 0.8333, 0.5, 0.1721], ["Si", 0.0, 0.8333, 0.1721], ["Si", 0.0, 0.3333, 0.1721], ["C", 1.0, 0.5, 0.1863], ["C", 0.1667, 0.8333, 0.1863], ["C", 0.0, 0.0, 0.1863], ["C", 0.1667, 0.3333, 0.1863], ["C", 0.3333, 0.6667, 0.1863], ["C", 0.3333, 0.1667, 0.1863], ["C", 0.5, 0.5, 0.1863], ["C", 0.6667, 0.8333, 0.1863], ["C", 0.5, 1.0, 0.1863], ["C", 0.6667, 0.3333, 0.1863], ["C", 0.8333, 0.6667, 0.1863], ["C", 0.8333, 0.1667, 0.1863], ["Si", 1.0, 0.5, 0.2294], ["Si", 0.1667, 0.8333, 0.2294], ["Si", 0.0, 0.0, 0.2294], ["Si", 0.1667, 0.3333, 0.2294], ["Si", 0.3333, 0.6667, 0.2294], ["Si", 0.3333, 0.1667, 0.2294], ["Si", 0.5, 0.5, 0.2294], ["Si", 0.6667, 0.8333, 0.2294], ["Si", 0.5, 1.0, 0.2294], ["Si", 0.6667, 0.3333, 0.2294], ["Si", 0.8333, 0.6667, 0.2294], ["Si", 0.8333, 0.1667, 0.2294], ["C", 0.1667, 0.6667, 0.2438], ["C", 0.3333, 0.0, 0.2438], ["C", 0.1667, 0.1667, 0.2438], ["C", 0.3333, 0.5, 0.2438], ["C", 0.5, 0.8333, 0.2438], ["C", 0.5, 0.3333, 0.2438], ["C", 0.6667, 0.6667, 0.2438], ["C", 0.8333, 0.0, 0.2438], ["C", 0.6667, 0.1667, 0.2438], ["C", 0.8333, 0.5, 0.2438], ["C", 0.0, 0.8333, 0.2438], ["C", 0.0, 0.3333, 0.2438], ["H", 0.1667, 0.6667, 0.2682], ["H", 0.3333, 0.0, 0.2682], ["H", 0.1667, 0.1667, 0.2682], ["H", 0.3333, 0.5, 0.2682], ["H", 0.5, 0.8333, 0.2682], ["H", 0.5, 0.3333, 0.2682], ["H", 0.6667, 0.6667, 0.2682], ["H", 0.8333, 0.0, 0.2682], ["H", 0.6667, 0.1667, 0.2682], ["H", 0.8333, 0.5, 0.2682], ["H", 0.0, 0.8333, 0.2682], ["H", 0.0, 0.3333, 0.2682], ["O", 0.7919, 0.7049, 0.7263], ["O", 0.4838, 0.998, 0.9628], ["Hf", 0.5804, 0.5494, 0.7478], ["Hf", 0.1546, 0.6682, 0.8691], ["Hf", 0.2506, 0.7702, 0.8038], ["O", 0.8887, 0.8404, 0.9081], ["Hf", 0.5542, 0.8371, 0.753], ["O", 0.979, 0.0038, 0.9643], ["Hf", 0.8588, 0.6133, 0.8165], ["Ca", 0.8734, 0.5144, 0.9347], ["Hf", 0.0062, 0.4003, 0.8103], ["Hf", 0.1508, 0.1296, 0.6902], ["O", 0.3631, 0.3798, 0.8382], ["O", 0.802, 0.3045, 0.9064], ["N", 0.4294, 0.4123, 0.7803], ["O", 0.0192, 0.9483, 0.7184], ["N", 0.0684, 0.2251, 0.7206], ["Hf", 0.8168, 0.8601, 0.6935], ["N", 0.9061, 0.3873, 0.7241], ["O", 0.2137, 0.5528, 0.7095], ["N", 0.498, 0.9575, 0.9031], ["N", 0.5079, 0.5187, 0.9585], ["O", 0.5065, 0.4935, 0.6612], ["O", 0.5149, 0.2075, 0.9023], ["Hf", 0.7346, 0.3479, 0.7537], ["N", 0.5821, 0.6979, 0.7808], ["O", 0.1871, 0.8784, 0.7729], ["O", 0.4606, 0.9333, 0.7849], ["O", 0.5764, 0.1793, 0.7258], ["N", 0.0646, 0.6899, 0.7202], ["O", 0.6446, 0.4412, 0.8392], ["O", 0.6576, 0.3236, 0.96], ["N", 0.9836, 0.998, 0.6633], ["O", 0.6746, 0.4444, 0.7186], ["Ca", 0.1727, 0.249, 0.8685], ["O", 0.1797, 0.3603, 0.9602], ["N", 0.7442, 0.9663, 0.7253], ["Ca", 0.6428, 0.0543, 0.6907], ["O", 0.8312, 0.675, 0.6641], ["O", 0.8465, 0.1831, 0.6623], ["O", 0.8245, 0.6598, 0.9631], ["N", 0.2705, 0.6331, 0.9002], ["O", 0.2933, 0.0869, 0.8334], ["O", 0.5638, 0.6941, 0.9011], ["Hf", 0.4534, 0.2754, 0.8139], ["O", 0.454, 0.964, 0.6619], ["Hf", 0.312, 0.8116, 0.9337], ["Hf", 0.2339, 0.2752, 0.7561], ["N", 0.1603, 0.8159, 0.9604], ["N", 0.3413, 0.6783, 0.9619], ["Hf", 0.9873, 0.7961, 0.7466], ["O", 0.5148, 0.6725, 0.7209], ["O", 0.0769, 0.7938, 0.8301], ["N", 0.8385, 0.2587, 0.8382], ["O", 0.5651, 0.2079, 0.7838], ["O", 0.0386, 0.0781, 0.7738], ["O", 0.3082, 0.6625, 0.7733], ["Hf", 0.4938, 0.8079, 0.8726], ["O", 0.3362, 0.1783, 0.6612], ["O", 0.1939, 0.5542, 0.83], ["Hf", 0.8991, 0.1256, 0.7531], ["O", 0.297, 0.1419, 0.7789], ["Hf", 0.4923, 0.2796, 0.6959], ["Hf", 0.3709, 0.5176, 0.6894], ["N", 0.5164, 0.6647, 0.8403], ["Hf", 0.0122, 0.3388, 0.6875], ["Hf", 0.4851, 0.3449, 0.9316], ["Hf", 0.7095, 0.8162, 0.8181], ["Hf", 0.5374, 0.5237, 0.8708], ["Hf", 0.2603, 0.7684, 0.69], ["O", 0.902, 0.7994, 0.7904], ["O", 0.6753, 0.5139, 0.9066], ["Hf", 0.3614, 0.0248, 0.8745], ["O", 0.6692, 0.8451, 0.6621], ["N", 0.0022, 0.567, 0.7876], ["Hf", 0.1008, 0.5359, 0.7479], ["O", 0.7933, 0.1536, 0.9612], ["O", 0.734, 0.979, 0.7866], ["O", 0.6591, 0.9492, 0.8434], ["O", 0.3397, 0.1824, 0.9609], ["O", 0.3394, 0.6697, 0.6607], ["N", 0.9988, 0.5073, 0.664], ["N", 0.164, 0.8299, 0.8942], ["Hf", 0.7377, 0.3328, 0.8659], ["O", 0.1893, 0.0715, 0.8872], ["O", 0.006, 0.0199, 0.8403], ["Hf", 0.1101, 0.9893, 0.8056], ["Hf", 0.8806, 0.5508, 0.6937], ["Hf", 0.3792, 0.5457, 0.8046], ["Hf", 0.3964, 0.0455, 0.7534], ["Hf", 0.7105, 0.7184, 0.9342], ["O", 0.4046, 0.8829, 0.7246], ["Hf", 0.0083, 0.8753, 0.8721], ["O", 0.307, 0.1003, 0.7176], ["O", 0.1634, 0.8343, 0.6613], ["O", 0.8213, 0.2412, 0.778], ["Hf", 0.6392, 0.135, 0.9313], ["O", 0.6714, 0.8345, 0.9631], ["O", 0.7286, 0.5106, 0.7771], ["Ca", 0.1293, 0.9901, 0.9362], ["O", 0.6571, 0.3279, 0.6636], ["N", 0.3905, 0.3787, 0.7189], ["N", 0.3413, 0.8354, 0.847], ["N", 0.1848, 0.3381, 0.6645], ["Hf", 0.3272, 0.5204, 0.9335], ["N", 0.3721, 0.3943, 0.9011], ["O", 0.9257, 0.5367, 0.8562], ["Hf", 0.6668, 0.1036, 0.813], ["N", 0.1302, 0.374, 0.7778], ["O", 0.552, 0.161, 0.8441], ["O", 0.8052, 0.7308, 0.8468]]}, "structure_after_r2scan": {"lattice_angstrom": [[9.228, 5.328, 0.0], [-9.228, 5.328, 0.0], [0.0, 0.0, 43.9]], "sites_fractional": [["Si", 0.0043, 0.5044, 0.6262], ["Si", 0.169, 0.8365, 0.6239], ["Si", 0.9964, 0.0002, 0.6239], ["Si", 0.1712, 0.3334, 0.6251], ["Si", 0.3374, 0.6693, 0.6238], ["Si", 0.3332, 0.169, 0.6227], ["Si", 0.5044, 0.5036, 0.6231], ["Si", 0.6678, 0.8371, 0.624], ["Si", 0.498, 0.0104, 0.6253], ["Si", 0.6697, 0.3375, 0.6252], ["Si", 0.8354, 0.6693, 0.6246], ["Si", 0.8347, 0.1696, 0.6246], ["C", 0.1696, 0.669, 0.6103], ["C", 0.3324, 0.0029, 0.6092], ["C", 0.1662, 0.1668, 0.6096], ["C", 0.336, 0.5022, 0.6098], ["C", 0.5013, 0.8401, 0.6112], ["C", 0.5026, 0.3353, 0.61], ["C", 0.6701, 0.671, 0.6099], ["C", 0.8321, 0.0031, 0.6095], ["C", 0.6687, 0.171, 0.6106], ["C", 0.836, 0.503, 0.611], ["C", 0.0008, 0.8343, 0.6102], ["C", 0.0032, 0.3363, 0.6111], ["Si", 0.1668, 0.6665, 0.5672], ["Si", 0.333, 0.0002, 0.5666], ["Si", 0.1662, 0.1665, 0.5668], ["Si", 0.3332, 0.5, 0.5669], ["Si", 0.5003, 0.835, 0.5674], ["Si", 0.5007, 0.3335, 0.5669], ["Si", 0.6676, 0.6676, 0.5669], ["Si", 0.8329, 0.0007, 0.5668], ["Si", 0.6671, 0.1674, 0.5673], ["Si", 0.8339, 0.5003, 0.5674], ["Si", 0.0, 0.8332, 0.5671], ["Si", 0.0007, 0.3339, 0.5676], ["C", 0.1667, 0.5, 0.5527], ["C", 0.3333, 0.8333, 0.5527], ["C", 0.1667, 1.0, 0.5527], ["C", 0.3333, 0.3333, 0.5527], ["C", 0.5, 0.6667, 0.5527], ["C", 0.5, 0.1667, 0.5527], ["C", 0.6667, 0.5, 0.5527], ["C", 0.8333, 0.8333, 0.5527], ["C", 0.6667, 1.0, 0.5527], ["C", 0.8333, 0.3333, 0.5527], ["C", 0.0, 0.6667, 0.5527], ["C", 0.0, 0.1667, 0.5527], ["Si", 0.1667, 0.5, 0.5095], ["Si", 0.3333, 0.8333, 0.5095], ["Si", 0.1667, 1.0, 0.5095], ["Si", 0.3333, 0.3333, 0.5095], ["Si", 0.5, 0.6667, 0.5095], ["Si", 0.5, 0.1667, 0.5095], ["Si", 0.6667, 0.5, 0.5095], ["Si", 0.8333, 0.8333, 0.5095], ["Si", 0.6667, 1.0, 0.5095], ["Si", 0.8333, 0.3333, 0.5095], ["Si", 0.0, 0.6667, 0.5095], ["Si", 0.0, 0.1667, 0.5095], ["C", 0.1667, 0.6667, 0.4952], ["C", 0.3333, 0.0, 0.4952], ["C", 0.1667, 0.1667, 0.4952], ["C", 0.3333, 0.5, 0.4952], ["C", 0.5, 0.8333, 0.4952], ["C", 0.5, 0.3333, 0.4952], ["C", 0.6667, 0.6667, 0.4952], ["C", 0.8333, 0.0, 0.4952], ["C", 0.6667, 0.1667, 0.4952], ["C", 0.8333, 0.5, 0.4952], ["C", 0.0, 0.8333, 0.4952], ["C", 0.0, 0.3333, 0.4952], ["Si", 0.1667, 0.6667, 0.4522], ["Si", 0.3333, 0.0, 0.4522], ["Si", 0.1667, 0.1667, 0.4522], ["Si", 0.3333, 0.5, 0.4522], ["Si", 0.5, 0.8333, 0.4522], ["Si", 0.5, 0.3333, 0.4522], ["Si", 0.6667, 0.6667, 0.4522], ["Si", 0.8333, 0.0, 0.4522], ["Si", 0.6667, 0.1667, 0.4522], ["Si", 0.8333, 0.5, 0.4522], ["Si", 0.0, 0.8333, 0.4522], ["Si", 0.0, 0.3333, 0.4522], ["C", 1.0, 0.5, 0.438], ["C", 0.1667, 0.8333, 0.438], ["C", 0.0, 0.0, 0.438], ["C", 0.1667, 0.3333, 0.438], ["C", 0.3333, 0.6667, 0.438], ["C", 0.3333, 0.1667, 0.438], ["C", 0.5, 0.5, 0.438], ["C", 0.6667, 0.8333, 0.438], ["C", 0.5, 1.0, 0.438], ["C", 0.6667, 0.3333, 0.438], ["C", 0.8333, 0.6667, 0.438], ["C", 0.8333, 0.1667, 0.438], ["Si", 1.0, 0.5, 0.3948], ["Si", 0.1667, 0.8333, 0.3948], ["Si", 0.0, 0.0, 0.3948], ["Si", 0.1667, 0.3333, 0.3948], ["Si", 0.3333, 0.6667, 0.3948], ["Si", 0.3333, 0.1667, 0.3948], ["Si", 0.5, 0.5, 0.3948], ["Si", 0.6667, 0.8333, 0.3948], ["Si", 0.5, 1.0, 0.3948], ["Si", 0.6667, 0.3333, 0.3948], ["Si", 0.8333, 0.6667, 0.3948], ["Si", 0.8333, 0.1667, 0.3948], ["C", 0.1667, 0.6667, 0.3805], ["C", 0.3333, 0.0, 0.3805], ["C", 0.1667, 0.1667, 0.3805], ["C", 0.3333, 0.5, 0.3805], ["C", 0.5, 0.8333, 0.3805], ["C", 0.5, 0.3333, 0.3805], ["C", 0.6667, 0.6667, 0.3805], ["C", 0.8333, 0.0, 0.3805], ["C", 0.6667, 0.1667, 0.3805], ["C", 0.8333, 0.5, 0.3805], ["C", 0.0, 0.8333, 0.3805], ["C", 0.0, 0.3333, 0.3805], ["H", 0.1667, 0.6667, 0.3561], ["H", 0.3333, 0.0, 0.3561], ["H", 0.1667, 0.1667, 0.3561], ["H", 0.3333, 0.5, 0.3561], ["H", 0.5, 0.8333, 0.3561], ["H", 0.5, 0.3333, 0.3561], ["H", 0.6667, 0.6667, 0.3561], ["H", 0.8333, 0.0, 0.3561], ["H", 0.6667, 0.1667, 0.3561], ["H", 0.8333, 0.5, 0.3561], ["H", 0.0, 0.8333, 0.3561], ["H", 0.0, 0.3333, 0.3561], ["Si", 0.0015, 0.4978, 0.0081], ["Si", 0.1626, 0.8266, 0.9987], ["Si", 0.9938, 0.9976, 0.9996], ["Si", 0.1683, 0.3319, 0.9978], ["Si", 0.3347, 0.6623, 0.0001], ["Si", 0.3305, 0.164, 0.9991], ["Si", 0.5014, 0.5004, 0.9979], ["Si", 0.6663, 0.8319, 0.9999], ["Si", 0.492, 0.9931, 0.0006], ["Si", 0.6609, 0.3238, 0.9989], ["Si", 0.8333, 0.6658, 0.0004], ["Si", 0.8225, 0.1563, 0.9981], ["C", 0.1677, 0.6637, 0.0153], ["C", 0.3284, 0.9968, 0.0141], ["C", 0.165, 0.1655, 0.0134], ["C", 0.3332, 0.4959, 0.0141], ["C", 0.4989, 0.8308, 0.0144], ["C", 0.4996, 0.3319, 0.0131], ["C", 0.6663, 0.6646, 0.0142], ["C", 0.8293, 0.9983, 0.0148], ["C", 0.6612, 0.1615, 0.0141], ["C", 0.8304, 0.4944, 0.0133], ["C", 0.9983, 0.8304, 0.0142], ["C", 0.9962, 0.3265, 0.012], ["Si", 0.1677, 0.667, 0.0583], ["Si", 0.332, 0.9997, 0.0569], ["Si", 0.1671, 0.1669, 0.0565], ["Si", 0.3341, 0.4989, 0.0568], ["Si", 0.5004, 0.8329, 0.0572], ["Si", 0.4995, 0.3328, 0.0566], ["Si", 0.6664, 0.6668, 0.057], ["Si", 0.8319, 0.9994, 0.0571], ["Si", 0.6649, 0.165, 0.057], ["Si", 0.8322, 0.499, 0.0579], ["Si", 0.9998, 0.8335, 0.0569], ["Si", 0.9996, 0.3313, 0.0574], ["C", 0.1667, 0.5, 0.0716], ["C", 0.3333, 0.8333, 0.0716], ["C", 0.1667, 1.0, 0.0716], ["C", 0.3333, 0.3333, 0.0716], ["C", 0.5, 0.6667, 0.0716], ["C", 0.5, 0.1667, 0.0716], ["C", 0.6667, 0.5, 0.0716], ["C", 0.8333, 0.8333, 0.0716], ["C", 0.6667, 1.0, 0.0716], ["C", 0.8333, 0.3333, 0.0716], ["C", 0.0, 0.6667, 0.0716], ["C", 0.0, 0.1667, 0.0716], ["Si", 0.1667, 0.5, 0.1147], ["Si", 0.3333, 0.8333, 0.1147], ["Si", 0.1667, 1.0, 0.1147], ["Si", 0.3333, 0.3333, 0.1147], ["Si", 0.5, 0.6667, 0.1147], ["Si", 0.5, 0.1667, 0.1147], ["Si", 0.6667, 0.5, 0.1147], ["Si", 0.8333, 0.8333, 0.1147], ["Si", 0.6667, 1.0, 0.1147], ["Si", 0.8333, 0.3333, 0.1147], ["Si", 0.0, 0.6667, 0.1147], ["Si", 0.0, 0.1667, 0.1147], ["C", 0.1667, 0.6667, 0.1291], ["C", 0.3333, 0.0, 0.1291], ["C", 0.1667, 0.1667, 0.1291], ["C", 0.3333, 0.5, 0.1291], ["C", 0.5, 0.8333, 0.1291], ["C", 0.5, 0.3333, 0.1291], ["C", 0.6667, 0.6667, 0.1291], ["C", 0.8333, 0.0, 0.1291], ["C", 0.6667, 0.1667, 0.1291], ["C", 0.8333, 0.5, 0.1291], ["C", 0.0, 0.8333, 0.1291], ["C", 0.0, 0.3333, 0.1291], ["Si", 0.1667, 0.6667, 0.1721], ["Si", 0.3333, 0.0, 0.1721], ["Si", 0.1667, 0.1667, 0.1721], ["Si", 0.3333, 0.5, 0.1721], ["Si", 0.5, 0.8333, 0.1721], ["Si", 0.5, 0.3333, 0.1721], ["Si", 0.6667, 0.6667, 0.1721], ["Si", 0.8333, 0.0, 0.1721], ["Si", 0.6667, 0.1667, 0.1721], ["Si", 0.8333, 0.5, 0.1721], ["Si", 0.0, 0.8333, 0.1721], ["Si", 0.0, 0.3333, 0.1721], ["C", 1.0, 0.5, 0.1863], ["C", 0.1667, 0.8333, 0.1863], ["C", 0.0, 0.0, 0.1863], ["C", 0.1667, 0.3333, 0.1863], ["C", 0.3333, 0.6667, 0.1863], ["C", 0.3333, 0.1667, 0.1863], ["C", 0.5, 0.5, 0.1863], ["C", 0.6667, 0.8333, 0.1863], ["C", 0.5, 1.0, 0.1863], ["C", 0.6667, 0.3333, 0.1863], ["C", 0.8333, 0.6667, 0.1863], ["C", 0.8333, 0.1667, 0.1863], ["Si", 1.0, 0.5, 0.2294], ["Si", 0.1667, 0.8333, 0.2294], ["Si", 0.0, 0.0, 0.2294], ["Si", 0.1667, 0.3333, 0.2294], ["Si", 0.3333, 0.6667, 0.2294], ["Si", 0.3333, 0.1667, 0.2294], ["Si", 0.5, 0.5, 0.2294], ["Si", 0.6667, 0.8333, 0.2294], ["Si", 0.5, 1.0, 0.2294], ["Si", 0.6667, 0.3333, 0.2294], ["Si", 0.8333, 0.6667, 0.2294], ["Si", 0.8333, 0.1667, 0.2294], ["C", 0.1667, 0.6667, 0.2438], ["C", 0.3333, 0.0, 0.2438], ["C", 0.1667, 0.1667, 0.2438], ["C", 0.3333, 0.5, 0.2438], ["C", 0.5, 0.8333, 0.2438], ["C", 0.5, 0.3333, 0.2438], ["C", 0.6667, 0.6667, 0.2438], ["C", 0.8333, 0.0, 0.2438], ["C", 0.6667, 0.1667, 0.2438], ["C", 0.8333, 0.5, 0.2438], ["C", 0.0, 0.8333, 0.2438], ["C", 0.0, 0.3333, 0.2438], ["H", 0.1667, 0.6667, 0.2682], ["H", 0.3333, 0.0, 0.2682], ["H", 0.1667, 0.1667, 0.2682], ["H", 0.3333, 0.5, 0.2682], ["H", 0.5, 0.8333, 0.2682], ["H", 0.5, 0.3333, 0.2682], ["H", 0.6667, 0.6667, 0.2682], ["H", 0.8333, 0.0, 0.2682], ["H", 0.6667, 0.1667, 0.2682], ["H", 0.8333, 0.5, 0.2682], ["H", 0.0, 0.8333, 0.2682], ["H", 0.0, 0.3333, 0.2682], ["O", 0.7952, 0.6673, 0.7236], ["O", 0.4808, 0.9853, 0.9629], ["Hf", 0.5778, 0.5094, 0.7466], ["Hf", 0.1565, 0.6368, 0.8696], ["Hf", 0.25, 0.729, 0.8042], ["O", 0.8895, 0.8144, 0.9089], ["Hf", 0.5498, 0.7935, 0.754], ["O", 0.98, 0.996, 0.9639], ["Hf", 0.8604, 0.5763, 0.8163], ["Ca", 0.8653, 0.4978, 0.9328], ["Hf", 0.0162, 0.361, 0.8098], ["Hf", 0.1505, 0.1127, 0.6896], ["O", 0.3777, 0.3484, 0.838], ["O", 0.7973, 0.2813, 0.9068], ["N", 0.4353, 0.3712, 0.7788], ["O", 0.0162, 0.9207, 0.7141], ["N", 0.0626, 0.2004, 0.721], ["Hf", 0.8217, 0.8335, 0.6903], ["N", 0.9035, 0.3746, 0.7236], ["O", 0.2042, 0.5213, 0.7101], ["N", 0.5023, 0.9323, 0.9033], ["N", 0.5099, 0.5069, 0.9582], ["O", 0.5105, 0.5077, 0.6601], ["O", 0.5016, 0.1733, 0.9047], ["Hf", 0.73, 0.3052, 0.7536], ["N", 0.5824, 0.658, 0.7809], ["O", 0.1832, 0.8358, 0.773], ["O", 0.4583, 0.8918, 0.7841], ["O", 0.5748, 0.1336, 0.7257], ["N", 0.0534, 0.6669, 0.7218], ["O", 0.6526, 0.4081, 0.8384], ["O", 0.6591, 0.3147, 0.9604], ["N", 0.9824, 0.9911, 0.6623], ["O", 0.6596, 0.3967, 0.7194], ["Ca", 0.1837, 0.2203, 0.8671], ["O", 0.1755, 0.3467, 0.9605], ["N", 0.7423, 0.9244, 0.7263], ["Ca", 0.6311, 0.9978, 0.6906], ["O", 0.8339, 0.6682, 0.6632], ["O", 0.8367, 0.1749, 0.6627], ["O", 0.8258, 0.6469, 0.9632], ["N", 0.2795, 0.613, 0.9002], ["O", 0.2963, 0.0572, 0.8344], ["O", 0.5705, 0.6721, 0.9003], ["Hf", 0.4608, 0.2392, 0.8138], ["O", 0.4918, 0.0378, 0.6619], ["Hf", 0.3124, 0.7945, 0.9344], ["Hf", 0.2426, 0.2323, 0.7556], ["N", 0.1651, 0.807, 0.9609], ["N", 0.3379, 0.6594, 0.9618], ["Hf", 0.9836, 0.7861, 0.747], ["O", 0.5101, 0.6361, 0.7219], ["O", 0.0763, 0.7602, 0.8304], ["N", 0.8434, 0.228, 0.8373], ["O", 0.5689, 0.1657, 0.7844], ["O", 0.0384, 0.0099, 0.7687], ["O", 0.3038, 0.6186, 0.7734], ["Hf", 0.4945, 0.7795, 0.8726], ["O", 0.3331, 0.1724, 0.6606], ["O", 0.1964, 0.5207, 0.831], ["Hf", 0.9003, 0.0769, 0.7534], ["O", 0.3005, 0.1012, 0.7802], ["Hf", 0.4914, 0.2265, 0.694], ["Hf", 0.3665, 0.4902, 0.69], ["N", 0.5141, 0.6323, 0.8399], ["Hf", 0.0085, 0.3202, 0.6882], ["Hf", 0.4869, 0.3252, 0.9321], ["Hf", 0.7093, 0.7792, 0.8186], ["Hf", 0.5463, 0.5002, 0.8703], ["Hf", 0.2238, 0.7222, 0.6899], ["O", 0.8945, 0.7585, 0.7912], ["O", 0.6757, 0.489, 0.9071], ["Hf", 0.3624, 0.9967, 0.8748], ["O", 0.6731, 0.8391, 0.6616], ["N", 0.0087, 0.5324, 0.7898], ["Hf", 0.0909, 0.5252, 0.7468], ["O", 0.7948, 0.1458, 0.9616], ["O", 0.7364, 0.9424, 0.7874], ["O", 0.6616, 0.917, 0.8436], ["O", 0.3368, 0.1709, 0.9615], ["O", 0.3431, 0.6663, 0.6617], ["N", 0.0098, 0.5105, 0.6658], ["N", 0.1617, 0.7981, 0.8947], ["Hf", 0.7459, 0.3041, 0.865], ["O", 0.1871, 0.0391, 0.887], ["O", 0.0048, 0.983, 0.8395], ["Hf", 0.1138, 0.951, 0.8068], ["Hf", 0.8576, 0.5232, 0.6943], ["Hf", 0.3779, 0.501, 0.8042], ["Hf", 0.3915, 0.9999, 0.7527], ["Hf", 0.7069, 0.7027, 0.9353], ["O", 0.387, 0.8393, 0.7227], ["Hf", 0.0054, 0.8407, 0.873], ["O", 0.3003, 0.0663, 0.7187], ["O", 0.1799, 0.8359, 0.6612], ["O", 0.8321, 0.2067, 0.7761], ["Hf", 0.6357, 0.1113, 0.9313], ["O", 0.6702, 0.8255, 0.9626], ["O", 0.7325, 0.4718, 0.7765], ["Ca", 0.1277, 0.9754, 0.9364], ["O", 0.6711, 0.3459, 0.6633], ["N", 0.3882, 0.3414, 0.7163], ["N", 0.3405, 0.8051, 0.8472], ["N", 0.1811, 0.3252, 0.6644], ["Hf", 0.3268, 0.4999, 0.9336], ["N", 0.3755, 0.3737, 0.901], ["O", 0.9275, 0.508, 0.8582], ["Hf", 0.6733, 0.0698, 0.813], ["N", 0.1452, 0.3142, 0.784], ["O", 0.5566, 0.1291, 0.8447], ["O", 0.8002, 0.6915, 0.848]]}, "definitions": "The barrier for holes is the channel's valence edge less the insulator's, and that for electrons is the insulator's conduction edge less the channel's. By our own rule, the glass's valence edge passes over one filled level for every 20 anions, which in oxides usually puts it 0.2 to 0.7 eV under the highest, and with nitrogen can put it further. Its conduction edge passes over up to as many empty levels that are spread over fewer than ten atoms.", "run_times": ["r²SCAN and HSE06 on the channel's crystal (8 atoms): 8 s on 16 vCPUs (Intel Xeon).", "melt, quench and vibrations of the glass with PET-MAD, 6 runs (106 atoms): 1,620 to 2,416 s each on 4 vCPUs (AMD EPYC).", "r²SCAN relaxation of the glass in the DFT code, 6 runs (106 atoms): 438 to 1,194 s each on 16 vCPUs (Intel Xeon).", "levels of the glass in the DFT code, once with HSE06 and twice with dielectric-dependent PBE0, 6 runs (106 atoms): 785 to 1,498 s each on 16 vCPUs (Intel Xeon).", "melt and quench of the insulator on the channel with PET-MAD, 10 runs (279 atoms): 1,269 to 1,679 s each on 16 vCPUs (AMD EPYC, Intel Xeon).", "r²SCAN relaxation of the stack in the DFT code, 10 runs (375 atoms): 412 to 892 s each on 16 vCPUs (Intel Xeon)."]}